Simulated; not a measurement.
{"defect": "a dangling bond on N, backed by two Al and one Ga", "passivant": "S in place of the N", "place": "1.0 Å into the Al₀.₂₅Ga₀.₇₅N from interface 2, the N face, (000-1), of Al₀.₂₅Ga₀.₇₅N under SiO₂", "stack": "SiO₂ on the polar faces of Al₀.₂₅Ga₀.₇₅N", "series": ["one dangling bond's passivants (at H174, a dangling bond on N, backed by two Al and one Ga) in a stack of SiO₂ on the polar faces of Al₀.₂₅Ga₀.₇₅N, by the passivant", "S in place of the N on the dangling bonds in a stack of SiO₂ on the polar faces of Al₀.₂₅Ga₀.₇₅N"], "model": "The clean cell has 266 atoms and is 11.5 × 11.5 Å in the plane. It repeats 12 Å of Al₀.₂₅Ga₀.₇₅N and 13 Å of amorphous SiO₂, with no vacuum. In the plane the Al₀.₂₅Ga₀.₇₅N has r²SCAN's lattice constant of GaN (a = 3.184 Å). About a quarter of each plane's cations are Al, at random, but its band edges are an ordered alloy's. The film is one small, fully bonded network of about 2.3 g/cm³, which stands in for the glass. Interface 1 has nine Ga–O and three Al–O bonds to the film. Interface 2 has seven N–Si and four N–Ga bonds to the film, with four Ga atoms in the film beside it. Both faces' bonding was chosen by counting electrons, to fill every bond and to offset the crystal's polarisation. The cell has one threefold Al atom and three threefold O atoms. The cell began with the bonds of a model of SiO₂ on the polar faces of GaN. That is one of 48 networks that were annealed by switching bonds under a model of springs, with six H atoms on chosen sorts of site. The learned potential PET-MAD relaxed the lowest, and r²SCAN chose among eight for a low energy, a clean gap, a small field in the channel and a usual density. The cell was aged until 47 anneals and pushes with PET-MAD proposed nothing that r²SCAN put 0.01 eV lower. r²SCAN then relaxed its atoms and its period. A real interface has many local structures, and this is only one.", "method": "Plane-wave PAW DFT in our DFT code, with waves that fade out about a cutoff of 510 eV and end at 561, the one k-point (¼, ¼, ¼) and 0.01 eV of Gaussian smearing. The meta-GGA r²SCAN and the screened hybrid HSE06 each relaxed all the atoms, at a fixed lattice. The learned potential PET-MAD, which knows no charge, relaxed 12 starts of the bare defect and 17 with the passivant, and proposed their forms. Rough neutral single points, and then the relaxed states' orbitals, suggested which charges could be stable with the Fermi level between about -0.9 and 5.3 eV on HSE06's scale below. No charge past ±4 was tried, nor past ±2 in a cell that differs from the clean one only by an O atom or an added H. r²SCAN relaxed the likeliest forms, and any that were built by rule, with the charge +1, 0 or −1 when bare and +4, +3, +2, +1 or 0 with the passivant. HSE06 relaxed the lowest of them, and further starts. Each charge's lowest state was then solved again with a free spin and a search for lower electronic states. A charge counts only if it stays at the defect, and its periodic images are removed by this study's own solution of Komsa and Pasquarello's model for layered dielectrics. The single points are only of the charges that HSE06 holds. So small a cell can't show a shallow level. A layer's band edges are calculated apart, in the same functional on a k-mesh, and lined up by the potential at its inner atoms. They are the bulk material's, and lack a thin layer's confinement, though a monolayer's are those of the lone sheet. A crystal's have r²SCAN's shift from spin–orbit coupling, which nothing else has, and a glass's lie in the tails of its bands. No energy has vibrations or temperature.", "known_errors": "Against 10 measured activation energies of H₂'s reaction with dangling bonds and of the H's loss, with zero-point terms, HSE06 was 0.35 eV off on average (16% of their size). That missed our marks, but beat predicting no change between like cases. The others' mean misses were: HISS 0.36 eV (17%), r²SCAN 0.39 eV (18%). At the Si and Ge of a channel, its barriers counted from H₂ in the gas were on average 0.33 eV too low (21%), and its energies to free an H atom 0.48 eV too high (18%). Some of the measured barriers count from H₂ dissolved in the oxide, which could move that first error by 0.1 eV (6%) either way. Those are all in Si, SiGe, SiC or SiO₂, and no other material's, passivant's or step's energy was checked. r²SCAN's anharmonic X–H stretches were on average 2.6% from 12 measured ones, some of them on free surfaces. That failed our check, as it did no better between like cases than predicting no change. Against 10 measured levels of dangling bonds at Si and SiC under SiO₂, HSE06 was 0.58 eV off on average (28% of the gap). That failed our check, as it did no better between like cases than predicting no change. On Si its +1/0 levels were on average 0.31 eV too low (28%), and its 0/−1 levels 0.13 eV too high (12%). On SiC those of a C adatom over a second-layer C, which may not be the measured centre, were 2.01 eV too high (62%). On the hollow site, which was tried afterwards, its +1/0 level was 0.43 eV too low (13%), and its 0/−1 level 0.92 eV too high (28%). Against 46 measured levels of main-group defects in bulk crystals, placed in the middle of such stacks' channels, HSE06 gave a value for 43, and was 0.13 eV off on average (7% of the gap). That missed our marks, but beat predicting no change between like cases. Against 24 measured levels of transition metals placed likewise, HSE06 was 0.18 eV off on average (13% of the gap). That passed our check. Against 9 measured levels in insulators, which are less surely assigned, HSE06 gave a value for 7, and was 0.54 eV off on average (8% of the insulator's calculated gap), mostly too low. That missed our marks, but beat predicting no change between like cases. Against 36 measured valence offsets at insulators, HSE06 was 0.73 eV off on average (36% of their size), mostly too low. That missed our marks, but beat predicting no change between like cases. HSE06's isotropic hyperfine couplings were a median of 22% from 9 measured ones. That missed our marks, but beat predicting no change between like cases. This stack's HSE06 barrier for holes from Al₀.₂₅Ga₀.₇₅N into amorphous SiO₂, at its (0001) face, is 2.27 eV (70%) under one laboratory's measurement. A 4×4 k-mesh moved r²SCAN's formation energies of seven defects by up to 0.03 eV (about 1%) in a stack on Si that is 12 Å wide, and a Si vacancy's by 0.18 eV (about 5%) in one of 11 Å. The search for forms had one round unless the method says two, and it can miss a lower one, above all in a glass. After one round, a harder search put some charge over 0.1 eV lower in r²SCAN in 18 of 70 random defects, by 0.55 eV on average (19% of those formation energies) and up to 1.3. After two, a third round did so in 8 of 50 others, by 0.47 eV on average (23% of those formation energies) and up to 1.0. A state with fewer than two unpaired electrons had our DFT code's light search for lower electronic states, and its standard one lowered none of 180 such states. In 139 defects, VASP's r²SCAN levels on the same structures differed by 0.02 eV on average (0.8% of the first layer's HSE06 gap). In 73 cases drawn at random, a wider search from another seed found a passivated form over 0.1 eV lower in r²SCAN for 21, by up to 3.44 eV (74% of its binding energy). In 69 cases, VASP's r²SCAN binding energy on the same structures differed by 0.03 eV on average (0.5%).", "notes": ["Where a charge has rebonded, that goes into its binding and reaction energies too.", "With the passivant: In HSE06's charge +2 every held start rebonded, so that the defect left the site at which it was made, or spread into the glass. A level to a charge that stayed includes that rearrangement, which needn't be undone when the carrier returns."], "conventions": "Edges, levels and orbitals count from each functional's own valence edge of Al₀.₂₅Ga₀.₇₅N, where that layer comes nearest to the bare defect. A built-in field makes that edge vary with depth, which moves any energy that changes the charge. A binding energy is what it takes to remove the passivant, and a reaction energy is negative where passivation gives energy off. A solid element has its r²SCAN structure, a dense k-mesh, and no spin unless it's Cr, Mn, Fe, Co or Ni. An energy at an edge or at mid-gap has the Fermi level there in Al₀.₂₅Ga₀.₇₅N, and each defect in its lowest held charge. Atoms keep their numbers in the clean stack, added ones follow those, and z runs across the layers. Each near atom is at its periodic image nearest the defect, so a bond may cross the cell's edge. An IAO charge is an atom's charge in our DFT code's intrinsic atomic orbitals.", "band_edges_eV": {"HSE06": {"Al₀.₂₅Ga₀.₇₅N": {"valence": 0.0, "conduction": 3.72}, "amorphous SiO₂": {"valence": -0.88, "conduction": 6.59}}, "HISS": {"Al₀.₂₅Ga₀.₇₅N": {"valence": 0.0, "conduction": 4.6}, "amorphous SiO₂": {"valence": -1.09, "conduction": 7.45}}, "TASK": {"Al₀.₂₅Ga₀.₇₅N": {"valence": 0.0, "conduction": 3.68}, "amorphous SiO₂": {"valence": -0.72, "conduction": 7.78}}, "r²SCAN": {"Al₀.₂₅Ga₀.₇₅N": {"valence": 0.0, "conduction": 2.9}, "amorphous SiO₂": {"valence": -0.59, "conduction": 5.77}}, "G₀W₀ from HSE06, in the bulk crystal, on HSE06's scale, with no like correction to the defect's levels": {"known_error": "G₀W₀'s edges aren't shown to be better than the hybrids'. It has no vertex terms or vibrations, its gap of Si is 1.41 eV, or 26% over the 1.12 measured at room temperature, and a start from r²SCAN made seven crystals' gaps 6 to 15% narrower.", "Al₀.₂₅Ga₀.₇₅N": {"valence": -0.83, "conduction": 3.65}}}, "reaction_energy_at_mid-gap_eV": {"exchanging atoms with orthorhombic S₈ and N₂ molecules": {"HSE06": -1.1, "HISS": -1.17, "r²SCAN": -0.79}}, "effect on the gap of Al₀.₂₅Ga₀.₇₅N": {"bare, it has a deep level in the gap; with the passivant, it has a deep level in the gap, with a charge that has rebonded": ["HSE06", "HISS"], "bare, it has a deep level in the gap; with the passivant, it is neutral across the gap": ["TASK", "r²SCAN"]}, "lowest_held_charges_as_the_Fermi_level_rises_through_that_gap": {"bare": {"HSE06": ["0", "−1"], "HISS": ["0", "−1"], "TASK": ["0", "−1"], "r²SCAN": ["0", "−1"]}, "passivated": {"HSE06": ["+2", "+1", "0"], "HISS": ["+2", "+1", "0"], "TASK": ["0"], "r²SCAN": ["0"]}}, "charge_transition_levels_eV": {"bare": {"0/−1": {"HSE06": 1.78, "HISS": 2.23, "TASK": 1.32, "r²SCAN": 1.27}}, "passivated": {"+2/+1": {"HSE06": 0.0, "HISS": 0.23, "TASK": -0.71}, "+1/0": {"HSE06": 0.1, "HISS": 0.24, "TASK": -0.3}}}, "agreement_of_the_functionals": {"all_give_the_reaction_with_the_elements_one_sign": true}, "bare_at_mid-gap_in_HSE06": [{"charge": "−1", "net_spin_moment_mu_B": 0, "atoms": [{"atom": "N15", "bonds_angstrom": {"Al22": 1.797, "Al30": 1.802, "Ga29": 1.847}, "bond_angles_degrees": [116.4, 119.0, 119.4], "iao_charge": -1.06, "iao_charge_in_the_clean_stack": -0.94}], "largest_move_of_a_host_atom_angstrom": {"within 5 Å": 0.22, "beyond": 0.06}, "localised_orbitals": [{"eV": 1.27, "spin": "both", "filling": 1.0, "share_on_the_near_atoms": 0.91, "largest_shares": {"N15": 0.63}}], "included_correction_for_periodic_images_eV": 0.12}], "passivated_in_HSE06": [{"charge": "+2", "net_spin_moment_mu_B": 0, "atoms": [{"atom": "S267", "bonds_angstrom": {"O166": 1.676, "Al30": 2.26, "Al22": 2.399, "Ga29": 2.434}, "bond_angles_degrees": [82.9, 100.8, 102.5, 103.5, 126.9, 128.4], "iao_charge": 0.36}, {"atom": "Ga165", "bonds_angstrom": {"O167": 1.774, "O168": 1.783, "N9": 1.916}, "bond_angles_degrees": [108.4, 109.8, 120.5], "iao_charge": 1.19, "iao_charge_in_the_clean_stack": 1.15}, {"atom": "O166", "bonds_angstrom": {"S267": 1.676, "Si208": 1.753}, "bond_angles_degrees": [110.5], "iao_charge": -0.67, "iao_charge_in_the_clean_stack": -0.87}], "new_bonds_angstrom": {"Al22–S267": 2.4, "Ga29–S267": 2.43, "Al30–S267": 2.26, "O166–S267": 1.68, "O172–Si192": 1.99}, "broken_bonds_angstrom": {"Ga165–O166": 2.38}, "largest_move_of_a_host_atom_angstrom": {"within 5 Å": 0.72, "beyond": 0.31}, "localised_orbitals": [{"eV": 2.13, "spin": "both", "filling": 0.0, "share_on_the_near_atoms": 0.81, "largest_shares": {"S267": 0.37, "O166": 0.19, "Ga29": 0.07, "Al22": 0.06}}], "included_correction_for_periodic_images_eV": 0.54}, {"charge": "+1", "net_spin_moment_mu_B": 1, "atoms": [{"atom": "S267", "bonds_angstrom": {"Al30": 2.248, "Al22": 2.288, "Ga29": 2.306}, "bond_angles_degrees": [101.7, 105.2, 105.9], "iao_charge": -0.02}, {"atom": "O166", "bonds_angstrom": {"Si208": 1.643, "Ga165": 1.862}, "bond_angles_degrees": [120.1], "iao_charge": -0.72, "iao_charge_in_the_clean_stack": -0.87}], "new_bonds_angstrom": {"Al22–S267": 2.29, "Ga29–S267": 2.31, "Al30–S267": 2.25}, "largest_move_of_a_host_atom_angstrom": {"within 5 Å": 0.25, "beyond": 0.13}, "hirshfeld_spins": {"S267": 0.43, "O166": 0.31}, "hyperfine_couplings_MHz": [{"atom": "S267", "isotope": "S-33", "isotropic": 128.8, "principal_values": [78.9, 79.5, 228.0]}, {"atom": "O166", "isotope": "O-17", "isotropic": -93.6, "principal_values": [-204.7, -38.4, -37.6]}, {"atom": "Ga29", "isotope": "Ga-69", "isotropic": -58.7, "principal_values": [-70.1, -69.0, -37.0]}, {"atom": "Al22", "isotope": "Al-27", "isotropic": -11.1, "principal_values": [-13.7, -13.4, -6.0]}], "localised_orbitals": [{"eV": 0.61, "spin": "down", "filling": 0.0, "share_on_the_near_atoms": 0.87, "largest_shares": {"S267": 0.41, "O166": 0.28}}], "included_correction_for_periodic_images_eV": 0.12}, {"charge": "0", "net_spin_moment_mu_B": 0, "atoms": [{"atom": "S267", "bonds_angstrom": {"Ga29": 2.216, "Al22": 2.217, "Al30": 2.226}, "bond_angles_degrees": [100.7, 104.6, 104.8], "iao_charge": -0.25}], "new_bonds_angstrom": {"Al22–S267": 2.22, "Ga29–S267": 2.22, "Al30–S267": 2.23}, "largest_move_of_a_host_atom_angstrom": {"within 5 Å": 0.33, "beyond": 0.18}, "localised_orbitals": [{"eV": -0.12, "spin": "both", "filling": 1.0, "share_on_the_near_atoms": 0.61, "largest_shares": {"S267": 0.25, "O166": 0.15, "N44": 0.05}}], "included_correction_for_periodic_images_eV": 0.0, "near_atoms_angstrom": {"S267": [0.0, 0.0, 0.0], "Ga29": [-0.48, -1.99, 0.85], "Al22": [1.95, 0.54, 0.9], "Al30": [-1.35, 1.41, 1.07], "O166": [-1.42, 1.54, -1.9], "O216": [2.21, 0.98, -1.73], "O164": [1.54, -1.63, -2.08], "N14": [-2.99, 0.82, 0.43], "N6": [3.12, -0.73, 0.06], "N9": [-0.82, 3.09, 0.51], "Si208": [-2.8, 0.97, -1.36], "N1": [2.22, 2.36, 0.46], "N3": [0.94, -3.15, 0.32], "N13": [-2.27, -2.39, 0.09], "Si179": [2.71, -0.58, -1.83], "N37": [1.87, 0.45, 2.8], "N44": [-0.46, -1.84, 2.82]}}], "charges_tried_and_not_held_with_the_passivant": {"r²SCAN": {"+4": "a hole lay in the stack's own filled states, wholly or in part", "+3": "the charge or a change of bonds went elsewhere in the stack", "+2": "a hole lay in the stack's own filled states, wholly or in part", "+1": "a hole lay in the stack's own filled states, wholly or in part"}}, "run_times": ["r²SCAN relaxation in our DFT code, 5 runs (265 to 266 atoms): 43 to 494 s each on 16 vCPUs (AMD EPYC, Intel Xeon).", "search of the defect's forms with the learned potential PET-MAD, 2 runs (265 atoms): 184 to 288 s each on 16 vCPUs (AMD EPYC).", "r²SCAN single point with a search for lower states in our DFT code, 5 runs (265 to 266 atoms): 146 to 716 s each on 16 vCPUs (AMD EPYC, Intel Xeon).", "r²SCAN rough single points on the proposed forms in our DFT code, 3 runs (265 atoms): 77 to 205 s each on 16 vCPUs (AMD EPYC, Intel Xeon).", "HSE06 relaxation in our DFT code, 4 runs (265 to 266 atoms): 17 to 64 s each on one H100.", "HSE06 single point with a search for lower states in our DFT code, 4 runs (265 to 266 atoms): 35 to 56 s each on one H200.", "HSE06 relaxation in our DFT code (265 atoms): 359 s on 32 vCPUs (AMD EPYC).", "HSE06 relaxation in our DFT code, 2 runs (265 atoms): 611 to 1,121 s each on 16 vCPUs (AMD EPYC, Intel Xeon).", "HISS single point with a search for lower states in our DFT code, 2 runs (265 atoms): 50 to 69 s each on one H200.", "HISS single point with a search for lower states in our DFT code, 4 runs (265 to 266 atoms): 53 to 73 s each on one H100.", "TASK single point with a search for lower states in our DFT code, 3 runs (265 to 266 atoms): 122 to 253 s each on 16 vCPUs (AMD EPYC).", "r²SCAN relaxation in our DFT code, 11 runs (265 atoms): 13 to 61 s each on one H100.", "r²SCAN single point with a search for lower states in our DFT code (265 atoms): 13 s on one H100.", "HSE06 single point with a search for lower states in our DFT code, 3 runs (265 atoms): 37 to 46 s each on one H100.", "TASK single point with a search for lower states in our DFT code, 3 runs (265 atoms): 13 to 18 s each on one H100."]}